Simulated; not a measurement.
{"formula": "Mn2Rh5SnB2", "space_group": "P4/mbm", "property": "electric field gradients and quadrupole couplings", "method": {"name": "r²SCAN", "program": "dft", "known_error": "In our tests on 74 crystals, none a known magnet or with a U, 83 quadrupole couplings lay typically 10% from the measured ones, but small ones can be far off, and in four salts with nearly degenerate d orbitals Fe's Mössbauer splittings were mostly 1.6 to 3 times too large."}, "notes": ["The gradients are for atoms at rest. Vzz is the tensor's principal value of largest size. A coupling is the size of eQVzz/h, for the isotope's tabulated quadrupole moment Q (Stone, IAEA, INDC(NDS)-0833, 2021). A site's number counts its element's sites in the structure's order.", "Spin–orbit coupling is left out, which can move the gradients at and beside Sn. In our tests it moved some heavy elements' by next to nothing, and Bi's in Bi₂Se₃ by over half.", "The gradients are those of the magnetic state, whose order, uneven filling of the orbitals or slight distortion can give a site a gradient or an asymmetry that the structure's symmetry forbids. Where it makes a site's atoms differ, the largest is given. An NQR line leaves out the hyperfine field of that order, which would split it.", "The remaining notes are on the crystal's structure and ground state.", "r²SCAN can give a metal moments that are too large, or that the real one lacks, and can choose the wrong order."], "caution": "Some of these results are doubtful; see the notes after them.", "structure": {"cell": {"a": 9.487, "c": 2.948}, "sites": [["Mn", "4g", 0.1761, 0.6761, 0], ["Rh", "2c", 0, 0.5, 0.5], ["Rh", "8j", 0.0722, 0.222, 0.5], ["Sn", "2a", 0, 0, 0], ["B", "4g", 0.3775, 0.8775, 0]], "relaxed_in": "r²SCAN", "starting_structure": "a calculated one from the Alexandria database"}, "values": {"sites": {"Mn": {"Vzz_1e21_V_per_m2": -1.35, "asymmetry": 0.37, "isotope": "55Mn", "quadrupole_coupling_size_MHz": 10.7, "highest_NQR_line_MHz": 3.14}, "Rh1": {"Vzz_1e21_V_per_m2": 3.38, "asymmetry": 0.71}, "Rh2": {"Vzz_1e21_V_per_m2": 0.96, "asymmetry": 0.96}, "Sn": {"Vzz_1e21_V_per_m2": 12.1, "asymmetry": 0.0}, "B": {"Vzz_1e21_V_per_m2": 0.32, "asymmetry": 0.43, "Vzz_axis": "at right angles to c", "isotope": "11B", "quadrupole_coupling_size_MHz": 0.315, "highest_NQR_line_MHz": 0.162}}}, "ground_state": {"method": "r²SCAN", "program": "dft", "energy_above_hull_meV_per_atom": 0, "magnetic_order": "antiferromagnetic"}, "notes_on_the_results": {"notes": ["By Löwdin's projections, B's p orbital along the axis of Vzz holds 0.86 electrons, and the two across it 0.86 each on average. These counts move charge from anions to cations, so they compare only between sites with like neighbours, and to about 0.03 electron. In our tests an imbalance of under 0.2 electron followed the gradient poorly.", "At Mn, Rh1, Rh2 and Sn, a coarser mesh of k-points may change the gradient by up to a quarter, or by 0.04 × 10²¹ V/m² where it is small.", "Where the asymmetry is near 1, Vzz's sign and axis say little."]}, "run_times": {"this_property": ["r²SCAN single point with electric field gradients, 2 runs (40 atoms, spin-polarised): 1.8 min (90 k-points) and 4.1 min (192 k-points) on 16 vCPUs (Intel Xeon).", "r²SCAN single point (40 atoms, 160 k-points, spin-polarised): 5.3 min on 16 vCPUs (Intel Xeon).", "Together these used 3.0 vCPU-hours."]}}